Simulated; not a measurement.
{"formula": "V2IrAl", "space_group": "F-43m", "property": "orbital make-up of the electronic states", "method": {"name": "r²SCAN, with Löwdin's projections of the states", "program": "our DFT code", "known_error": "In our tests on 61 crystals, our DFT code and VASP agreed within 0.05 eV on a centre and 1 point on a share nine times in ten, but another choice of orbitals often changes a share by 10 to 60% of itself, and typically moves a centre by 0.1 eV, or by 0.3 for an early metal's d and 0.7 for a metal's p."}, "notes": ["Our DFT code projects the states on free atoms' orbitals, made orthogonal by Löwdin's method, and our own script averages over energy, so counts and shares are approximate.", "A shell's centre is the mean energy of the middle 80% of its filled states, over all its element's atoms, and its marks are the means around their 10% and 90% points. Its count includes its share of the bonds, so a formally empty shell has one too.", "Energies are from the Fermi level, and states are counted down to −12 eV, or −17 for V 3d and Al 3p. A shell may have gaps between its marks, so its centre is a mean and needn't be a level. Weight in a distant band can pull a mark far out, and the centre too.", "Densities of states are of both spins, and are converged to about 5%, except beside narrow peaks and in dips. Those at the Fermi level are averaged over about 0.1 eV, so beside a steep edge they take in its tail.", "The rest of the states lies in shells that aren't named, such as most elements' outer s, or in no orbital, as between the atoms. Most metals' empty p shells aren't projected on, so their neighbours' counts and shares take in part of that weight.", "These states are calculated without spin–orbit coupling, which would split Ir 5d.", "The remaining notes are on the crystal's structure and ground state.", "r²SCAN can give a metal moments that are too large, or that the real one lacks, and can choose the wrong order.", "r²SCAN's large moments on V made several metals' volumes over 5% too large in our tests."], "structure": {"cell": {"a": 6.044}, "sites": [["V", "4a", 0, 0, 0], ["V", "4c", 0.25, 0.25, 0.25], ["Ir", "4b", 0.5, 0.5, 0.5], ["Al", "4d", 0.75, 0.75, 0.75]], "relaxed_in": "r²SCAN", "starting_structure": "a calculated one from the Open Quantum Materials Database"}, "values": {"filled_shells": {"V 3d": {"electrons_per_atom": 3.9, "centre_eV": -2.09, "lower_mark_eV": -4.9, "upper_mark_eV": -0.5}, "Ir 5d": {"electrons_per_atom": 8.0, "centre_eV": -3.95, "lower_mark_eV": -5.4, "upper_mark_eV": -2.1}, "Al 3p": {"electrons_per_atom": 2.5, "centre_eV": -3.82, "lower_mark_eV": -6.5, "upper_mark_eV": -1.5}}, "states_at_the_fermi_level_per_eV_per_atom": 0.54, "mean_states_per_eV_per_atom_in_ranges_from_the_fermi_level": {"−1.5 to 0 eV": 0.67, "−0.3 to 0 eV": 0.5, "0 to 0.3 eV": 0.55, "0 to 1.5 eV": 0.97}, "shares_at_the_fermi_level_percent": {"V 3d": 73, "Ir 5d": 14, "Al 3p": 4, "the rest": 9}, "states_at_the_fermi_level_per_eV_per_atom_of_its_element": {"V 3d": 0.79, "Ir 5d": 0.31, "Al 3p": 0.09}}, "ground_state": {"method": "r²SCAN", "program": "our DFT code", "energy_above_hull_meV_per_atom": 22, "magnetic_order": "ferrimagnetic"}, "notes_on_the_results": {"notes": ["Within 1.5 eV of the Fermi level the density of states, per eV and atom and averaged over about 0.1 eV, is highest (1.70) at +1.45 eV. Within 1.5 eV of the Fermi level it is lowest (0.41) at −0.70 eV."]}, "run_times": {"this_property": ["Our DFT code, r²SCAN single point with density of states (4 atoms, 10×10×10 k-mesh, 19×19×19 k-mesh for the density of states, spin-polarised): 23 s on 4 vCPUs (AMD EPYC)."]}}